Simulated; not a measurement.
{"formula": "Ca6NiAs2", "space_group": "P-62m", "property": "electric field gradients and quadrupole couplings", "method": {"name": "r²SCAN+rVV10", "program": "our DFT code", "known_error": "In our tests on 74 crystals, none a known magnet or with a U, 83 quadrupole couplings lay typically 10% from the measured ones, but small ones can be far off, and in four salts with nearly degenerate d orbitals Fe's Mössbauer splittings were mostly 1.6 to 3 times too large."}, "notes": ["The gradients are for atoms at rest. Vzz is the tensor's principal value of largest size. A coupling is the size of eQVzz/h, for the isotope's tabulated quadrupole moment Q (Stone, IAEA, INDC(NDS)-0833, 2021). A site's number counts its element's sites in the structure's order.", "The gradient at Ni is less sure than the known error says. In our repeats of gradients over 0.3 × 10²¹ V/m² that passed our other checks, our DFT code's and VASP's sizes differed by over a quarter at 17 of 48 sites of Ni and 12 of 44 of Ir, against 4% of all others.", "The gradients are those of the magnetic state, whose order, uneven filling of the orbitals or slight distortion can give a site a gradient or an asymmetry that the structure's symmetry forbids. Where it makes a site's atoms differ, the largest is given. An NQR line leaves out the hyperfine field of that order, which would split it."], "caution": "Some of these results are doubtful; see the notes after them.", "structure": {"cell": {"a": 7.879, "c": 4.387}, "sites": [["Ca", "3f", 0.4146, 0, 0], ["Ca", "3g", 0.7475, 0, 0.5], ["Ni", "1a", 0, 0, 0], ["As", "2d", "1/3", "2/3", 0.5]], "relaxed_in": "r²SCAN+rVV10", "starting_structure": "a calculated one from the Alexandria database"}, "values": {"sites": {"Ca1": {"Vzz_1e21_V_per_m2": -0.61, "asymmetry": 0.19, "isotope": "43Ca", "quadrupole_coupling_size_MHz": 0.6, "highest_NQR_line_MHz": 0.128}, "Ca2": {"Vzz_1e21_V_per_m2": -1.08, "asymmetry": 0.88, "isotope": "43Ca", "quadrupole_coupling_size_MHz": 1.07, "highest_NQR_line_MHz": 0.21}, "Ni": {"Vzz_1e21_V_per_m2": 2.97, "asymmetry": 0.11, "isotope": "61Ni", "quadrupole_coupling_size_MHz": 11.6, "highest_NQR_line_MHz": 5.82}, "As": {"Vzz_1e21_V_per_m2": 1.49, "asymmetry": 0.04, "Vzz_axis": "along c", "isotope": "75As", "quadrupole_coupling_size_MHz": 11.2, "highest_NQR_line_MHz": 5.62}}}, "ground_state": {"method": "r²SCAN+rVV10", "program": "our DFT code", "energy_above_hull_meV_per_atom": 86, "magnetic_order": "antiferromagnetic", "kind_of_order_is_decided_in_this_method": false}, "notes_on_the_results": {"notes": ["By Löwdin's projections, As's p orbital along the axis of Vzz holds 1.43 electrons, and the two across it 1.43 each on average. These counts move charge from anions to cations, so they compare only between sites with like neighbours, and to about 0.03 electron. In our tests an imbalance of under 0.2 electron followed the gradient poorly.", "At Ca1, Ca2 and Ni, a coarser mesh of k-points may change the gradient by up to a quarter, or by 0.04 × 10²¹ V/m² where it is small.", "Where the asymmetry is near 1, Vzz's sign and axis say little.", "The remaining notes are on the crystal's structure and ground state.", "The magnetic order is undecided, since the lowest states are too close to rank with confidence. Each spin is spread over several atoms or lies between them. The spin density's absolute value adds up to 0.96 μB per formula unit, and the moments within atomic spheres, without their signs, to 0.28. The state that counts as parallel spins has a net moment of 0.72 μB per formula unit, though part of that state's own spin density is opposed, so that its absolute value adds up to 1.06. DFT often gives a metal weak moments that the real one lacks, so this one's may not be real."]}, "run_times": {"this_property": ["Our DFT code, r²SCAN+rVV10 single point with electric field gradients (18 atoms, 396 k-points, spin-polarised): 3.9 min on 16 vCPUs (Intel Xeon).", "Our DFT code, r²SCAN+rVV10 single point with electric field gradients (18 atoms, 210 k-points, spin-polarised): 6.9 min on 4 vCPUs (Intel Xeon).", "Our DFT code, r²SCAN+rVV10 single point (18 atoms, 264 k-points, spin-polarised): 20 min on 4 vCPUs (Intel Xeon).", "Together these used 2.9 vCPU-hours."]}}